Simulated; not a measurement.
{"formula": "Co19Ge12", "space_group": "P1", "property": "magnetic ground state among collinear orders", "method": {"name": "r²SCAN", "program": "dft", "known_error": "On metals of V to Ni other than oxides and halides in our tests, it told rightly whether a magnet has a net moment or is an antiferromagnet in 82 of 96, made strong magnets' net moments 14% too large on average, and gave moments to 13 of 22 that have no magnetic order. Its competing phases and elements may have used any of our builds. Put on one zero, their energies agreed within 0.13 meV per atom in nine of ten, but about one magnetic run in fifty ended in another state."}, "notes": ["The moments are spins alone, and a site's is that within a sphere whose radius is about 0.4 of its atom's shortest bond.", "A label such as Co11 counts that element's sites, in the structure's order.", "Moments that are too large can reverse the polarisation's sign, as they do in iron.", "r²SCAN puts the magnetic metals Cr, Fe and Co too low in energy beside many of their compounds, so one that has been made can seem unstable, most of all where that element is among its competing phases.", "In our tests r²SCAN made most magnetic metals' net moments too large, a few by over half. A weak moment can be several times too large, and even a large one may not be real."], "caution": "Some of these results are doubtful; see the notes after them.", "structure": {"cell": {"a": 6.701, "b": 6.709, "c": 9.769, "alpha": 88.56, "beta": 89.7, "gamma": 60.33}, "sites": [["Co", "1a", 0, 0, 0], ["Co", "1a", 0.0004, 0.6486, 0.6407], ["Co", "1a", 0.0016, 0.3113, 0.7872], ["Co", "1a", 0.015, 0.6535, 0.1434], ["Co", "1a", 0.0563, 0.6286, 0.8914], ["Co", "1a", 0.3238, 0.9984, 0.3888], ["Co", "1a", 0.3426, 0.3337, 0.5011], ["Co", "1a", 0.3429, 0.9905, 0.6387], ["Co", "1a", 0.347, 0.9798, 0.8905], ["Co", "1a", 0.3492, 0.9806, 0.1435], ["Co", "1a", 0.3551, 0.635, 0.2842], ["Co", "1a", 0.6339, 0.3436, 0.8908], ["Co", "1a", 0.662, 0.6521, 0.4973], ["Co", "1a", 0.6829, 0.3066, 0.6411], ["Co", "1a", 0.6828, 0.3221, 0.1415], ["Co", "1a", 0.6911, 0.9689, 0.7897], ["Co", "1a", 0.696, 0.6584, 0.9943], ["Co", "1a", 0.7118, 0.2861, 0.3875], ["Co", "1a", 0.9949, 0.6634, 0.3883], ["Ge", "1a", 0.0069, 0.9921, 0.2557], ["Ge", "1a", 0.0101, 0.3007, 0.523], ["Ge", "1a", 0.0462, 0.947, 0.755], ["Ge", "1a", 0.0503, 0.3183, 0.0298], ["Ge", "1a", 0.2957, 0.6965, 0.525], ["Ge", "1a", 0.3428, 0.3296, 0.7524], ["Ge", "1a", 0.3457, 0.6419, 0.0305], ["Ge", "1a", 0.3501, 0.2938, 0.2586], ["Ge", "1a", 0.6425, 0.0248, 0.0314], ["Ge", "1a", 0.6475, 0.6487, 0.7494], ["Ge", "1a", 0.6913, 0.9846, 0.5224], ["Ge", "1a", 0.6955, 0.649, 0.2537]], "relaxed_in": "r²SCAN", "starting_structure": "a guess, made by putting other elements into another crystal's structure, and relaxing or resizing it with learned potentials"}, "values": {"magnetic_order": "ferrimagnetic", "kind_of_order_is_decided_in_this_method": true, "net_moment_μB_per_formula_unit": 8.78, "magnetisation_T": 0.27, "site_moments_μB": {"Co11": 0.34, "Co5": 1.39, "Co2": 1.07, "Co17": 1.07, "Co13": 0.84, "Co4": 1.22, "Co19": 1.64, "Co12": -1.56, "Co8": 1.05, "Co14": -1.38, "Co9": 1.61, "Co7": 0.45, "Co1": 0.73, "Co3": 0.78, "Co16": 1.0, "Co15": -1.38, "Co6": 1.45, "Co18": -1.61, "Co10": 1.05, "Ge5": -0.03, "Ge3": -0.03, "Ge4": -0.04}, "spin_polarisation_at_fermi_level_percent": -16, "list_of_orders": [{"order": "spins opposed in none of the Co–Co pairs at 2.46 Å, 1/5 at 2.53 Å and 44% at 2.59 Å", "energy_meV_per_magnetic_atom": -45}, {"order": "spins opposed in none of the Co–Co pairs at 2.46 Å, 2/5 at 2.53 Å and 3/8 at 2.59 Å", "energy_meV_per_magnetic_atom": -39}, {"order": "spins opposed in none of the Co–Co pairs at 2.46 Å, 5/9 at 2.53 Å and 63% at 2.59 Å (0.3 to 1.6 μB on only 95% of the Co)", "energy_meV_per_magnetic_atom": -31}, {"order": "spins opposed in 1/3 of the Co–Co pairs at 2.46 Å, none at 2.53 Å and 23% at 2.59 Å (0.9 to 1.5 μB on only 95% of the Co)", "energy_meV_per_magnetic_atom": -9.8}, {"order": "spins opposed in none of the Co–Co pairs at 2.46 Å, none at 2.53 Å and 19% at 2.59 Å", "energy_meV_per_magnetic_atom": 0}]}, "ground_state": {"method": "r²SCAN", "program": "dft", "energy_above_hull_meV_per_atom": 59}, "notes_on_the_results": {"notes": ["By their coarse meshes of k-points, the list's energies can be several meV off.", "The polarisation is averaged over about 0.1 eV, and is negative since it favours the minority spin.", "The crystal's relaxation began in space group C2 with 31 atoms in the primitive cell, and didn't keep that symmetry.", "Spins are parallel out to 2.53 Å, and opposed in all of the Co12–Co3 pairs at 2.57 Å and in all of the Co12–Co16 pairs at 2.57 Å. That leaves out the Co atoms with smaller moments.", "This is the lowest state found from 81 collinear starts. The list's distances and energies, per magnetic atom, are from rougher runs with fewer k-points, on one structure from earlier in the search, far from the final one. The order that ends lowest has none at 2.46 Å, 2/5 at 2.53 Å and 31% at 2.59 Å opposed. With the two compared states relaxed and with the full k-points, this state lies 34 meV per magnetic atom below the state that parallel spins led to. The order that is lowest in the list ends 9.3 meV per magnetic atom above this one. Some spins of a parallel start turned over by themselves, so there is no relaxed parallel state to compare with. The list leaves out further states, from −4.7 up. The atoms that count as magnetic here are 89% of the Co.", "By our own fit to the orders' energies, the couplings compete. So a non-collinear order, which this search leaves out, may be lower."]}}